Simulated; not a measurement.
{"formula": "Li2TlAlTe4", "space_group": "I-4", "property": "orbital make-up of the electronic states", "method": {"name": "r²SCAN+rVV10, with Löwdin's projections of the states", "program": "our DFT code", "known_error": "In our tests on 61 crystals, our DFT code and VASP agreed within 0.05 eV on a centre and 1 point on a share nine times in ten, but another choice of orbitals often changes a share by 10 to 60% of itself, and typically moves a centre by 0.1 eV, or by 0.3 for an early metal's d and 0.7 for a metal's p."}, "notes": ["Our DFT code projects the states on free atoms' orbitals, made orthogonal by Löwdin's method, and our own script averages over energy, so counts and shares are approximate.", "A shell's centre is the mean energy of the middle 80% of its filled states, over all its element's atoms, and its marks are the means around their 10% and 90% points. Its count includes its share of the bonds, so a formally empty shell has one too.", "Energies are from the valence-band top, and states are counted down to −17 eV. A shell may have gaps between its marks, so its centre is a mean and needn't be a level. Weight in a distant band can pull a mark far out, and the centre too.", "The shares of the highest filled and the lowest empty state are means over any states that are degenerate with them. Those within 0.3 eV can differ, since a flatter band nearby can outweigh that state.", "The rest of the states lies in shells that aren't named, such as most elements' outer s, or in no orbital, as between the atoms. Most metals' empty p shells aren't projected on, so their neighbours' counts and shares take in part of that weight.", "These states are calculated without spin–orbit coupling, which would split Te 5p and Tl 6p.", "The remaining notes are on the crystal's structure and ground state.", "The gap in r²SCAN+rVV10 is typically 20 to 30% too narrow, by our tests.", "With spin–orbit coupling a gap in r²SCAN+rVV10 is usually too narrow, so it needn't be nearer the real one than the gap without."], "values": {"filled_shells": {"Tl 6s": {"electrons_per_atom": 1.3, "centre_eV": -6.16, "lower_mark_eV": -10.5, "upper_mark_eV": -4.5}, "Tl 6p": {"electrons_per_atom": 1.6, "centre_eV": null, "lower_mark_eV": null, "upper_mark_eV": -0.9}, "Al 3p": {"electrons_per_atom": 1.8, "centre_eV": null, "lower_mark_eV": null, "upper_mark_eV": -1.5}, "Te 5s": {"electrons_per_atom": 1.7, "centre_eV": -10.31, "lower_mark_eV": -11.5, "upper_mark_eV": -7.7}, "Te 5p": {"electrons_per_atom": 4.6, "centre_eV": -1.57, "lower_mark_eV": -3.9, "upper_mark_eV": -0.4}}, "shares_within_0.3_eV_of_the_valence_band_top_percent": {"Te 5p": 95, "Tl 6p": 2, "the rest": 3}, "shares_within_0.3_eV_of_the_conduction_band_bottom_percent": {"Te 5p": 59, "Tl 6s": 30, "Al 3p": 2, "Te 5s": 2, "the rest": 6}, "shares_of_the_highest_filled_state_percent": {"Te 5p": 95, "Tl 6p": 2, "the rest": 2}, "shares_of_the_lowest_empty_state_percent": {"Te 5p": 60, "Tl 6s": 32, "Al 3p": 1, "the rest": 7}}, "structure": {"cell": {"a": 6.405, "c": 12.332}, "sites": [["Li", "2a", 0, 0, 0], ["Li", "2c", 0, 0.5, 0.25], ["Tl", "2b", 0, 0, 0.5], ["Al", "2d", 0, 0.5, 0.75], ["Te", "8g", 0.2316, 0.2496, 0.8671]], "relaxed_in": "r²SCAN+rVV10", "starting_structure": "a calculated one from the Open Quantum Materials Database"}, "ground_state": {"method": "r²SCAN+rVV10", "program": "our DFT code", "energy_above_hull_meV_per_atom": 44, "magnetic_order": "none"}, "notes_on_the_results": {"notes": ["Part of Tl 6p lies far down, among the s bands, which pull its lower mark down to −10.3 eV, and can pull its centre too, which comes out at −3.53 eV, so neither is given as a value.", "Part of Al 3p lies far down, among the s bands, which pull its lower mark down to −10.4 eV, and can pull its centre too, which comes out at −4.30 eV, so neither is given as a value."]}, "run_times": {"this_property": ["Our DFT code, r²SCAN+rVV10 single point with density of states (8 atoms, 5×5×5 k-mesh, 10×10×10 k-mesh for the density of states): 37 s on 16 vCPUs (Intel Xeon)."]}}